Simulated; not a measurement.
{"formula": "Sc5Co4Ir", "space_group": "P4/mmm", "property": "plasma frequency and Fermi velocity", "method": {"name": "r²SCAN", "program": "The DFT code and BoltzTraP2 26.3.1", "known_error": "In our tests on 28 metals, its plasma frequencies missed the measured ones by 13% in the median and were mostly too high, most of all in the magnets Fe and FeSn, at 1.7 and 2.6 times the measured."}, "notes": ["BoltzTraP2 interpolated the bands from 1155 irreducible k-points. The sums over the Fermi surface are at 300 K, without spin–orbit coupling. The plasma frequency is Drude's, unscreened. All electrons are taken to have one mean free path λ, which isn't calculated. Correlations that make electrons heavier are left out.", "These are the figures of the magnetic order that is given, and can change much with that order.", "The remaining notes are on the crystal's structure and ground state.", "r²SCAN puts the magnetic metals Cr, Fe and Co too low in energy beside many of their compounds, so one that has been made can seem unstable, most of all where that element is among its competing phases.", "r²SCAN can give a metal moments that are too large, or that the real one lacks, and can choose the wrong order."], "caution": "The crystal's structure or ground state is in some doubt; see the notes after the results.", "values": {"plasma_frequency_eV": 2.77, "rms_fermi_velocity_1e5_m_per_s": 4.31, "resistivity_times_mean_free_path_1e-16_ohm_m2": 28.7, "lowest_plasma_frequency_eV": 1.8, "highest_plasma_frequency_eV": 3.14, "resistivity_times_mean_free_path_along_best_axis_1e-16_ohm_m2": 22.5, "resistivity_times_mean_free_path_along_worst_axis_1e-16_ohm_m2": 63.5}, "structure": {"cell": {"a": 3.171, "c": 15.606}, "sites": [["Sc", "1a", 0, 0, 0], ["Sc", "2g", 0, 0, 0.1978], ["Sc", "2g", 0, 0, 0.3957], ["Co", "2h", 0.5, 0.5, 0.0987], ["Co", "2h", 0.5, 0.5, 0.2963], ["Ir", "1d", 0.5, 0.5, 0.5]], "relaxed_in": "r²SCAN", "starting_structure": "a calculated one from the Alexandria database"}, "ground_state": {"method": "r²SCAN", "program": "dft", "energy_above_hull_meV_per_atom": 15, "magnetic_order": "antiferromagnetic"}, "notes_on_the_results": {"notes": ["The plasma frequency is 3.14 eV in the ab plane and 1.80 along c, with a root mean square of 2.77. On their own k-mesh, these sums have 0.25 states per eV and atom at the Fermi level.", "The resistivity times λ is 22.5 × 10⁻¹⁶ Ω m² in the ab plane and 63.5 along c, with a harmonic mean of 28.7.", "The remaining notes are on the crystal's structure and ground state.", "Against the structure on which the magnetic orders were first compared, the lowest one's relaxation strains the crystal by up to 1.6%."]}, "run_times": {"this_property": ["r²SCAN single point with band energies, 11 runs (20 atoms, 288 k-points, spin-polarised): from 33 s (bands at 42 k-points) to 2.0 min (bands at 320 k-points) on 16 vCPUs (AMD EPYC), summing to 15 min.", "BoltzTraP2, band interpolation and Boltzmann transport, 4 runs (20 atoms): from 3 s (22 bands, 42 irreducible k-points) to 17 s (24 bands, 1,155 irreducible k-points) on 4 vCPUs (AMD EPYC), summing to 31 s.", "Together these used 4.0 vCPU-hours."]}}